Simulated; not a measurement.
{"formula": "MnRhIr3", "space_group": "Cm", "property": "magnetic moments under pressure", "method": {"name": "r²SCAN, from cells of slightly less and more volume with the shape and atoms relaxed, at 0 K", "program": "dft", "known_error": "In our tests of r²SCAN on three strongly magnetic metals, the net moment's fall with pressure was within 12% of the measured one in two of them, but three times too small in YFe₂, and in 29 crystals whose d ln m/d ln V was 1 or more, another meta-GGA found no magnetic order in half, and typically differed by a factor of two in the rest."}, "notes": ["The values leave out spin–orbit coupling.", "The remaining notes are on the crystal's structure and ground state.", "r²SCAN can give a metal moments that are too large, or that the real one lacks, and can choose the wrong order."], "values": {"log_moment_slope_with_log_volume": 1.07, "hydrostatic_bulk_modulus_GPa": 278}, "structure": {"cell": {"a": 13.723, "b": 3.835, "c": 5.393, "beta": 100.75}, "sites": [["Mn", "2a", 0, 0, 0], ["Mn", "2a", 0.402, 0, 0.6977], ["Rh", "2a", 0.6015, 0, 0.8021], ["Rh", "2a", 0.8015, 0, 0.3976], ["Ir", "2a", 0.2012, 0, 0.1005], ["Ir", "2a", 0.2017, 0, 0.5997], ["Ir", "2a", 0.4028, 0, 0.1985], ["Ir", "2a", 0.6011, 0, 0.3017], ["Ir", "2a", 0.802, 0, 0.8981], ["Ir", "2a", 1.0016, 0, 0.4998]], "relaxed_in": "r²SCAN", "starting_structure": "a calculated one from the Alexandria database"}, "ground_state": {"method": "r²SCAN", "program": "dft", "energy_above_hull_meV_per_atom": 20, "magnetic_order": "antiferromagnetic"}, "notes_on_the_results": {"notes": ["With 2% less and more volume (steps of 0.02 in ln V), and the shape and atoms relaxed, in the same magnetic order, the pressure changes by +5.84 and −5.27 GPa, which is a bulk modulus of 278 GPa. Each 1% of volume changes a by 0.35%, b by 0.32% and c by 0.33%, and the angles too.", "The integral of the spin density's size, which is 0.89 μB per atom, changes by −2.20% when squeezed and by +2.07% when stretched, so d ln m/d ln V is 1.07."]}, "run_times": {"this_property": ["r²SCAN relaxation in a fixed cell, 7 runs (20 atoms, 336 k-points, spin-polarised): from 82 s (2 steps) to 5.2 min (4 steps) on 16 vCPUs (Intel Xeon), summing to 19 min."]}}